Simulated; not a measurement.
{"formula": "CeNi2Sn2", "space_group": "I4/mmm", "property": "Mössbauer parameters", "of": {"nucleus": "119Sn"}, "method": {"name": "r²SCAN", "program": "dft", "known_error": "In our tests its isomer shifts missed 27 measured ones by 0.12 mm/s on average, and its splittings were typically a quarter off, and too large for tin(II)."}, "notes": ["The parameters are for atoms at rest. Velocities are for the γ ray of 23.87 keV. The splitting has the sign of eQVzz, for the excited level's tabulated quadrupole moment Q of −132 mb (Stone, IAEA, INDC(NDS)-0833, 2021).", "The hyperfine field rests on the calculated magnetic order, leaves out its orbital and dipolar parts, and isn't given as a value. At Sb in Pd₂MnSb it was 15% too large (Phys. Rev. C 13, OSTI 7362589).", "The isomer shift is against CaSnO₃ or SnO₂, from the density at the nucleus by a straight line that is fitted to the measured shifts of 27 sites. How well it ranks similar crystals hasn't been tested.", "Spin–orbit coupling is left out, which can move the gradients at and beside Ce and Sn. In our tests it moved some heavy elements' by next to nothing, and Bi's in Bi₂Se₃ by over half.", "The gradients are those of the magnetic state, whose order, uneven filling of the orbitals or slight distortion can give a site a gradient or an asymmetry that the structure's symmetry forbids.", "The remaining notes are on the crystal's structure and ground state.", "A real form can lie above another if it is made at high pressure or temperature. DFT can also misrank two forms, as r²SCAN puts rutile above anatase, and hcp Co above bcc.", "r²SCAN leaves the 4f electron of trivalent Ce at the Fermi level, which can make an insulator a metal. A partly filled 4f shell has several states in r²SCAN, and a calculation can end in one that is up to 0.1 eV per atom above the lowest.", "r²SCAN can give a metal moments that are too large, or that the real one lacks, and can choose the wrong order."], "caution": "The crystal's structure or ground state is in some doubt; see the notes after the results.", "values": {"sites": {"Sn": {"isomer_shift_mm_per_s": 1.71, "quadrupole_splitting_mm_per_s": -1.07, "Vzz_1e21_V_per_m2": 12.9, "asymmetry": 0, "Vzz_axis": "along c", "contact_hyperfine_field_T": null}}}, "structure": {"cell": {"a": 4.441, "c": 10.359}, "sites": [["Ce", "2a", 0, 0, 0], ["Ni", "4d", 0, 0.5, 0.25], ["Sn", "4e", 0, 0, 0.3613]], "relaxed_in": "r²SCAN", "starting_structure": "a calculated one from the Materials Project"}, "ground_state": {"method": "r²SCAN", "program": "dft", "energy_above_hull_meV_per_atom": 64, "magnetic_order": "antiferromagnetic"}, "notes_on_the_results": {"notes": ["At Sn the calculation gives a contact hyperfine field of size 0.3 T.", "By Löwdin's projections, Sn's valence shell holds 1.40 s and 3.08 p electrons, of which the p orbital along the axis of Vzz holds 0.92 electrons, and the two across it 1.08 each on average. These counts move charge from anions to cations, so they compare only between sites with like neighbours, and to about 0.03 electron. In our tests an imbalance of under 0.2 electron followed the gradient poorly. In a few test crystals an s electron was worth about +3.6 mm/s of shift, and a p electron −0.4.", "The remaining notes are on the crystal's structure and ground state.", "The crystal lies 64 meV per atom above another structure of this formula, one from OQMD in space group P2_1/m."]}, "run_times": {"this_property": ["r²SCAN single point with electric field gradients, 2 runs (10 atoms, spin-polarised): 42 s (968 k-points) and 70 s (1,960 k-points) on 16 vCPUs (AMD EPYC).", "r²SCAN single point (10 atoms, 432 k-points, spin-polarised): 30 s on 16 vCPUs (AMD EPYC).", "Together these used 38 vCPU-minutes."]}}